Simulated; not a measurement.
{"formula": "GaAlO3", "space_group": "R32", "property": "point defect", "of": {"defect": "Mg on Al's site"}, "method": {"name": "r²SCAN supercell at one k-point, searched from several starting structures in PBEsol, corrected for its size, and set against HSE06's band edges, with the energies of the states that are stable or nearly so from a larger supercell of 190 atoms", "program": "VASP 6.6.1, with our DFT code for the band edges and the permittivity, and pydefect 0.10.1 for the correction", "known_error": "Twenty-four acceptors' levels were 0.26 eV from measured ones on average, and mostly too deep, and localised holes were up to 0.8 eV too deep; formation energies were 0.5 eV off for Schottky and Frenkel pairs, nearly all in halides, and a like calculation of neutral oxygen vacancies was 0.8 eV off; those tests had no larger supercell, with which 21 acceptors' error fell from 0.22 to 0.16 eV."}, "notes": ["Charges from +1 to −1 were calculated, in a supercell of 80 atoms whose images lie 9.8 Å apart. There, at one mean-value k-point, away from Γ, VASP relaxed 14 defect structures with PBEsol, and then, with r²SCAN, the best at each charge that the defect held. A relaxation stops, often at its first step in the second functional, once it is predicted to gain under 4 meV more in the first or 8 meV in the second, and that gain is counted. One that runs out of steps may have up to 50 meV left. The size correction (after Kumagai and Oba) uses a static permittivity of 10.7 to 14.9 by axis.", "The remaining notes are on the crystal's structure and ground state.", "The gap in r²SCAN is typically 20 to 30% too narrow, by our tests."], "caution": "Some of these results are doubtful; see the notes after them.", "structure": {"cell": {"a": 4.876, "c": 13.212}, "sites": [["Ga", "6c", 0, 0, 0.1043], ["Al", "6c", 0, 0, 0.3971], ["O", "9d", 0.3165, 0, 0], ["O", "9e", 0.7055, 0, 0.5]], "relaxed_in": "r²SCAN", "starting_structure": "an ordered model of a disordered alloy, made by putting other elements into a structure from the Materials Project or the Crystallography Open Database and relaxing it with the learned potential PET-OMat"}, "values": {"host_band_gap_eV": 6.02, "stable_charges": [1, 0, -1], "transition_levels": [{"charges": "+1/0", "above_valence_band_eV": null, "below_conduction_band_eV": null}, {"charges": "0/-1", "above_valence_band_eV": 1.19, "below_conduction_band_eV": 4.84, "kind": "hole localised at the defect"}], "formation_energy_with_fermi_level_at_valence_band_top_eV": {"+1": 2.23, "0": 2.27, "-1": 3.46}, "formation_energy_with_fermi_level_in_mid_gap_eV": 0.45, "growth_for_these_energies": {"favours_the_defect": "most", "chemical_potentials_from_elements_at_0_K_eV": {"Mg": -5.29, "Al": -6.62}, "in_equilibrium_with": ["the phases into which the crystal would decompose, in its place", "O₂ gas at 1000 K and 1 bar", "solid Ga₂O₃ from the Materials Project", "solid MgGaAlO₄ from OQMD"]}, "unpaired_electrons": {"+1": 0, "0": 1, "-1": 0}, "capture_of_a_carrier": {"charge_before": 0, "captures": "electron", "zero_phonon_line_eV": 4.84, "relaxation_energy_eV": 1.18, "mean_phonon_energy_meV": 64, "huang_rhys_factor": 18.5, "classical_barrier_to_nonradiative_capture_eV": 2.84, "emission_peak_if_radiative_eV": 3.66, "emission_width_at_300_K_eV": 0.7}}, "ground_state": {"method": "r²SCAN", "program": "our DFT code", "energy_above_hull_meV_per_atom": 20, "magnetic_order": "none"}, "notes_on_the_results": {"notes": ["Aligned by the mean electrostatic potential, HSE06's valence-band top lies 0.85 eV below r²SCAN's, and its conduction-band bottom 0.22 eV above r²SCAN's, whose gap is 4.96 eV with the supercell's settings. Unless it is said below, a deep level stays put while those edges move, so its depth changes by that edge's shift.", "With r²SCAN, VASP also relaxed the states that are stable or nearly so in a larger supercell, of 190 atoms whose images lie 13.0 Å apart, and corrected them likewise. That changed their energies by +0.06 eV at +1, −0.01 eV at 0 with the hole trapped and −0.04 eV at −1. The results include those changes, while the structures, the relaxation that follows a capture and any other state's energy are the first cell's. Counting from the valence-band top, the first cell alone gave (+1/0) unsettled at 0.11 eV; (0/−1) at 1.21 eV.", "The level (+1/0) isn't settled, since if the localised hole comes out too deep, it comes out too near the valence band. The crossing (+1/−1) doesn't depend on that, and lies 0.61 eV above the valence-band top. At the level (0/−1) the hole is localised on a single O (one with 1 Al, 2 Ga and 1 Mg neighbours). Its energy is taken from the orbital that it empties, in the distorted cell with that orbital filled, since r²SCAN would spread it out, and moves with the valence-band top from r²SCAN to HSE06.", "At a charge of −1, it has 6 O at 1.96 to 2.09 Å, where Al had 6 O at 1.87 to 1.98 Å. At a charge of +1, it has 6 O at 1.88 to 2.17 Å, where Al had 6 O at 1.87 to 1.98 Å, and 2 O atoms have moved 0.6 to 0.7 Å off their sites. At a charge of 0 the defect has the localised hole. 69% of its orbital is on one O, with 9% on another O nearby. The first O's 2 bonds to Ga, of 1.89 Å, lengthen by between 0.06 and 0.10 Å, its bond to Al, of 1.93 Å, lengthens by 0.08 Å, and its bond to Mg, of 2.09 Å, lengthens by 0.25 Å.", "These energies put the crystal 20 meV per atom above its competing phases of other formulas, which is within the functional's error, so it is taken as level with them, which narrows the chemical potentials' range or fixes them.", "At a charge of 0 the defect can capture an electron from the conduction-band bottom, which frees 4.84 eV. The atoms then move, by 1.9 amu^½ Å in mass-weighted distance, and give 1.18 eV to phonons, so the emission peaks at 3.66 eV. Of that relaxation, 0.38 eV is the correction for the cell's size, mostly for the ions' polarisation beyond it. The motion and its forces are only those within the cell. By the forces that set off that motion, the phonons' mean energy is 64 meV, and so the Huang–Rhys factor is 18. That makes the band 0.65 eV wide at half its height in the cold, and 0.70 eV at 300 K. The two states' parabolas cross 2.8 eV up, which is the classical barrier to capture without light. Any error in HSE06's gap passes into these energies. Stiff modes rule the phonons' mean energy, so the Huang–Rhys factor is a lower bound. In our tests in GaN, this method's emission peaks were 0.15 to 0.9 eV too low.", "By this method a hole also traps itself in the perfect crystal, by 0.76 eV, so no more than the rest of its depth binds it to the defect.", "These numbers aren't settled, and are only for information. Counted from the valence-band top, the runs put the level (+1/0) at 0.04 eV.", "O₂ is taken as no richer than at 1000 K and 1 bar, and all else is at 0 K. With the Fermi level less than 2.57 eV below the conduction-band bottom its energy is below zero, so it would form until it had pushed the Fermi level back.", "The charge 0 may not be stable, since its hole moves with a band edge that may lie far beyond HSE06's. This Mg has no valence electron left to give once the defect's charge is −1, so at +1 the further holes are on the host's atoms, some of which may have formed a new bond. Only the nearest neighbours are listed, so longer bonds may be left out. HSE06 often makes so wide a gap too narrow, by a few tenths of an eV or, in the widest, by over 2 eV, so levels may lie further from one edge or both than is given, and one just inside the true gap may be missed. The edges' error also passes into the formation energies of charged states, and of those with a shallow or localised carrier."]}, "run_times": {"this_property": ["Our DFT code, r²SCAN single point (10 atoms, 100 k-points): 5 s on 4 vCPUs (AMD EPYC).", "Our DFT code, HSE06 single point with band energies (10 atoms, 4×4×4 k-mesh, bands at 3 k-points): 18 s on 16 vCPUs (AMD EPYC).", "Our DFT code, r²SCAN single point with band energies (10 atoms, 6×6×6 k-mesh, bands at 4 k-points): 8 s on 4 vCPUs (AMD EPYC).", "Our DFT code, r²SCAN DFPT Γ-point phonons, permittivity and Born charges with their ground state (10 atoms, 100 k-points, further k-points of its own for the field's response): 11 s on 16 vCPUs (AMD EPYC).", "pydefect, finite-size charge corrections, 20 runs: 2 to 3 s each on 4 vCPUs (AMD EPYC), summing to 52 s.", "Its runs, timed or not, include those on the perfect crystal, and any on an element, but not those behind its hull of competing phases."]}}